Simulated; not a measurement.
{"formula": "TaPt2Cu2", "space_group": "C2/m", "property": "plasma frequency and Fermi velocity", "method": {"name": "r²SCAN", "program": "The DFT code and BoltzTraP2 26.3.1", "known_error": "In our tests on 28 metals, its plasma frequencies missed the measured ones by 13% in the median and were mostly too high, most of all in the magnets Fe and FeSn, at 1.7 and 2.6 times the measured."}, "notes": ["BoltzTraP2 interpolated the bands from 779 irreducible k-points. The sums over the Fermi surface are at 300 K, without spin–orbit coupling. The plasma frequency is Drude's, unscreened. All electrons are taken to have one mean free path λ, which isn't calculated. Correlations that make electrons heavier are left out."], "values": {"plasma_frequency_eV": 4.0, "rms_fermi_velocity_1e5_m_per_s": 6.02, "resistivity_times_mean_free_path_1e-16_ohm_m2": 19.9, "lowest_plasma_frequency_eV": 2.38, "highest_plasma_frequency_eV": 4.67, "resistivity_times_mean_free_path_along_best_axis_1e-16_ohm_m2": 15.1, "resistivity_times_mean_free_path_along_worst_axis_1e-16_ohm_m2": 49.5}, "structure": {"cell": {"a": 8.591, "b": 3.79, "c": 6.048, "beta": 133.65}, "sites": [["Ta", "2a", 0, 0, 0], ["Pt", "4i", 0.4068, 0, 0.201], ["Cu", "4i", 0.1975, 0, 0.5898]], "relaxed_in": "r²SCAN", "starting_structure": "a calculated one from the Alexandria database"}, "ground_state": {"method": "r²SCAN", "program": "dft", "energy_above_hull_meV_per_atom": 63, "magnetic_order": "none"}, "notes_on_the_results": {"notes": ["The plasma frequency is 4.67 eV along b, 4.53 at 7° from the normal to the ab plane and 2.38 at 7° from a, with a root mean square of 4.00. On their own k-mesh, these sums have 0.24 states per eV and atom at the Fermi level.", "The resistivity times λ is 15.1 × 10⁻¹⁶ Ω m² along b, 15.5 at 10° from the normal to the ab plane and 49.5 at 10° from a, with a harmonic mean of 19.9."]}, "run_times": {"this_property": ["r²SCAN single point with band energies, 2 runs (5 atoms, 672 k-points): 20 s (bands at 296 k-points) and 21 s (bands at 320 k-points) on 4 vCPUs (AMD EPYC).", "r²SCAN single point with band energies (5 atoms, 672 k-points, bands at 779 k-points): 6 s on 16 vCPUs (AMD EPYC).", "BoltzTraP2, band interpolation and Boltzmann transport, 2 runs (5 atoms, 3 bands): 8 s (296 irreducible k-points) and 9 s (779 irreducible k-points) on 4 vCPUs (Intel Xeon).", "Together these used 5.5 vCPU-minutes."]}}